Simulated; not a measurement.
{"formula": "SrCaZnN2", "space_group": "I4mm", "property": "phonon spectrum", "method": {"name": "harmonic phonons by finite displacements in r²SCAN", "program": "The DFT code for the forces and phonopy 4.13 for the interpolation, with our own scripts for the force constants and sums", "known_error": "In our tests of r²SCAN on insulators without moments, the highest optical frequency at Γ, without any longitudinal shift, was typically 1.3% from the measured one (91 crystals) and the entropy at 298 K 1.2% (62), with nine in ten within about 6 and 4%, but one soft polar mode was 30% too low."}, "notes": ["The force constants are from frozen waves at 14 distinct wavevectors, on a superlattice that is at least 20 Å across.", "The LO–TO splitting is from Born charges and ε∞ found by perturbation theory with r²SCAN.", "The optical frequencies at Γ are without the shift of the longitudinal modes.", "The sums over the modes are given whether or not the crystal survives to each temperature, and leave out anharmonicity and thermal expansion.", "An instability between the calculated wavevectors could be missed, as could a weak one to a uniform strain.", "The Debye temperature is that of a Debye spectrum with the same mean frequency, and can lie far from the usual one, which rests on the sound waves.", "The dispersion's lines are in the reciprocal axes of the conventional cell, and run from Γ up to the wave that doubles the primitive cell. A point with * is interpolated, which is least sure for the lowest branches, and can make a real mode imaginary. At ζ = 0 the longitudinal modes have their shift for that direction.", "Wavevectors q are in the reciprocal axes of the conventional cell.", "The remaining notes are on the crystal's structure and ground state.", "The gap in r²SCAN is typically 20 to 30% too narrow, by our tests."], "values": {"has_imaginary_modes": false, "highest_frequency_cm-1": 784, "optical_frequencies_at_gamma_cm-1": [123, 123, 147, 147, 190, 190, 200, 243, 293, 293, 653, 693], "highest_longitudinal_frequency_at_gamma_cm-1": 784, "frequencies_at_zone_boundary_cm-1": {"q = (0, 0, 1)": [52, 52, 94, 94, 152, 152, 161, 182, 186, 186, 234, 297, 297, 705, 768], "q = (1/2, 0, 1/2)": [93, 114, 125, 127, 141, 160, 166, 204, 235, 244, 324, 346, 422, 653, 697], "q = (1/2, 1/2, 0)": [105, 110, 119, 153, 153, 168, 192, 196, 207, 287, 305, 346, 354, 633, 683]}, "dispersion_cm-1": {"(ζ, 0, 0)": {"ζ = 0": [0, 0, 0, 123, 138, 147, 168, 190, 200, 205, 243, 293, 421, 653, 693], "ζ = 1/4*": [58, 72, 105, 128, 141, 157, 170, 197, 213, 232, 307, 308, 427, 652, 689], "ζ = 1/2*": [101, 114, 122, 129, 130, 156, 173, 205, 229, 252, 324, 342, 422, 653, 697], "ζ = 3/4*": [91, 106, 106, 121, 146, 146, 182, 193, 201, 228, 293, 311, 377, 675, 738], "ζ = 1": [52, 52, 94, 94, 152, 152, 161, 182, 186, 186, 234, 297, 297, 705, 768]}, "(ζ, ζ, 0)": {"ζ = 0": [0, 0, 0, 123, 138, 147, 168, 190, 200, 205, 243, 293, 421, 653, 693], "ζ = 1/8*": [38, 52, 82, 133, 144, 160, 161, 196, 209, 226, 274, 305, 419, 652, 691], "ζ = 1/4*": [70, 85, 122, 142, 144, 160, 178, 193, 229, 255, 309, 325, 406, 648, 685], "ζ = 3/8*": [95, 101, 122, 146, 150, 175, 184, 191, 221, 292, 301, 341, 376, 638, 683], "ζ = 1/2": [105, 110, 119, 153, 153, 168, 192, 196, 207, 287, 305, 346, 354, 633, 683]}, "(0, 0, ζ)": {"ζ = 0": [0, 0, 0, 123, 123, 147, 147, 190, 190, 207, 288, 293, 293, 677, 784], "ζ = 1/4*": [16, 16, 47, 118, 118, 150, 150, 189, 189, 206, 281, 295, 295, 681, 782], "ζ = 1/2*": [32, 32, 92, 109, 109, 152, 152, 188, 188, 202, 264, 297, 297, 691, 778], "ζ = 3/4*": [46, 46, 99, 99, 134, 152, 152, 187, 187, 194, 244, 297, 297, 701, 771], "ζ = 1": [52, 52, 94, 94, 152, 152, 161, 182, 186, 186, 234, 297, 297, 705, 768]}}, "density_of_states": {"bin_width_cm-1": 40, "percent_of_modes": [0, 3, 13, 20, 16, 10, 4, 7, 7, 3, 3, 0, 0, 0, 0, 1, 5, 6, 1, 0]}, "mean_frequency_cm-1": 264, "mean_frequency_by_element_cm-1": {"Sr": 148, "Ca": 182, "Zn": 186, "N": 402}, "debye_temperature_of_the_mean_frequency_K": 507, "widest_gap_cm-1": 206, "branch_groups": [{"branches": 13, "range_cm-1": [0, 427], "kinetic_energy_percent": {"N": 33, "Ca": 23, "Sr": 23, "Zn": 21}}, {"branches": 2, "range_cm-1": [633, 784], "kinetic_energy_percent": {"N": 87, "Zn": 12}}], "zero_point_energy_meV_per_atom": 49.1, "vibrational_free_energy_meV_per_atom": {"50 K": 49, "100 K": 46, "200 K": 33, "298 K": 10, "600 K": -99, "1000 K": -301}, "vibrational_entropy_J_per_K_mol_atoms": {"50 K": 1.9, "100 K": 7.5, "200 K": 18.2, "298 K": 26.2, "600 K": 42.1, "1000 K": 54.5}, "isochoric_heat_capacity_J_per_K_mol_atoms": {"50 K": 4.7, "100 K": 11.9, "200 K": 18.5, "298 K": 21.2, "600 K": 23.8, "1000 K": 24.5}, "isochoric_specific_heat_at_298_K_J_per_g_K": 0.48, "mean_on_site_force_constant_N_per_m": {"Sr": 128, "Ca": 87, "Zn": 231, "N": 164}, "rms_displacement_along_one_axis_at_298_K_Å": {"Sr": 0.079, "Ca": 0.093, "Zn": 0.088, "N": 0.096}, "rms_displacement_along_one_axis_at_0_K_Å": {"Sr": 0.039, "Ca": 0.051, "Zn": 0.044, "N": 0.063}, "rms_displacement_by_axis_at_298_K_Å": {"Sr": {"c": 0.084, "perpendicular to c": 0.077}, "Ca": {"c": 0.082, "perpendicular to c": 0.098}, "Zn": {"c": 0.075, "perpendicular to c": 0.094}, "N": {"c": 0.082, "perpendicular to c": 0.102}}}, "structure": {"cell": {"a": 3.733, "c": 12.611}, "sites": [["Sr", "2a", 0, 0, 0], ["Ca", "2a", 0, 0, 0.322], ["Zn", "2a", 0, 0, 0.658], ["N", "2a", 0, 0, 0.5134], ["N", "2a", 0, 0, 0.802]], "relaxed_in": "r²SCAN", "starting_structure": "a calculated one from the Open Quantum Materials Database"}, "ground_state": {"method": "r²SCAN", "program": "dft", "energy_above_hull_meV_per_atom": 33, "magnetic_order": "none"}, "notes_on_the_results": {"notes": ["The zone's boundary is listed only where a wave doubles the cell. The softest mode there has 61% of its kinetic energy on Sr, 21% on Ca and 16% on N, and moves the atoms mostly perpendicular to c."]}, "run_times": {"this_property": ["r²SCAN single point, 31 runs: from 11 s (5 atoms, 288 k-points) to 35 s (10 atoms, 144 k-points) on 4 vCPUs (Intel Xeon), summing to 14 min.", "r²SCAN single point, 81 runs: from 6 s (15 atoms, 96 k-points) to 3.0 min (30 atoms, 48 k-points) on 16 vCPUs, summing to 38 min.", "r²SCAN DFPT permittivity and Born charges with their ground state (5 atoms, 243 k-points, further k-points of its own for the field's response): 23 s on 4 vCPUs (Intel Xeon).", "phonopy, phonon spectrum and thermal properties from given force constants (5 atoms): 2 s on 4 vCPUs (AMD EPYC).", "phonopy, phonon density of states from given force constants (5 atoms): 2 s on 4 vCPUs (AMD EPYC).", "phonopy, phonon dispersion from given force constants (5 atoms): 1 s on 4 vCPUs (AMD EPYC).", "Together these used 11 vCPU-hours."]}}